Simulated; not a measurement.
{"material": "amorphous SiO₂/largely crystalline HfO₂ with an oxide layer of 50% Be and 50% Y", "family": "dipole layers between amorphous silica and largely crystalline hafnia", "design": {"dopant": "Be", "codopant": "Y", "share": 50}, "added_cations_1e14_per_cm2": {"Be": 3.63, "Y": 3.63}, "method": "Learned potentials made this structure. NEP89 quenched the two films, and PET-MAD relaxed them, and then, with every mass set to 25 u, melted the middle of the stack at 5000 K, held it at 3200 K for 4.5 ps, cooled it to 1400 K in 9 ps and then to 100 K, and relaxed it. r²SCAN at 500 eV (PAW, Γ point, dipole correction) then relaxed it for up to 12 steps, towards 0.12 eV/Å. Atoms tagged 0 stayed where the potentials put them, and those tagged 2 moved as one body. The undoped stacks' and crystalline oxides' values were calculated beforehand in the DFT code, with the same PAW files. A threshold shift is the vacuum step of a blank, which is the same stack with a layer of HfO₂, less this stack's.", "check_against_measurements": "This method missed its check: for six elements, differences between mean shifts were 0.32 V off, where 0.25 was allowed and predicting no change gives 0.44. That supports a large change's direction, and not its size. The other quantities are unchecked. No measured shift was compared for Be. Measured with Y alone, in other stacks: −0.14 V for 0.1 nm of its oxide, and −0.22 V for 0.7 nm (Zheng et al., IEEE Transactions on Electron Devices, 2022).", "limits": "There is no silicon channel, gate metal or fixed charge, and the layer was put at the interface by hand. The potentials have no explicit long-range electrostatics. PET-MAD's energies favour large dipoles more than r²SCAN's do, so it probably exaggerates differences between layers. The slab's free faces can set its gap. The melt's height is fixed by an assumed volume for each oxide, which the added thickness mostly repeats.", "note": "This is one small glass. Its step scatters from glass to glass by 0.6 to 1.2 V, depending on the layer, so only the mean of many is a prediction. A state's shares are as the DFT code divides it among the atoms, and another division would give other shares.", "zero_of_the_shifts": "The blank only adds HfO₂ to HfO₂, which should shift nothing, yet its vacuum step lies 0.26 ± 0.05 V from that of the stack with no layer, for an unknown cause. So the zero of these shifts is unsure by about that much, and those from the blank were mostly more negative than the measured ones. This layer's mean shift is negative from the blank and positive from the stack with no layer, so the calculation doesn't show which way it moves a threshold.", "threshold_shift_of_all_cells_V": {"mean": -0.148, "standard_error": 0.07, "cells": 128, "mean_from_the_stack_with_no_layer": 0.117}, "r2SCAN": {"vacuum_step_hafnia_less_silica_eV": -2.193, "slab_gap_eV": 3.925, "highest_filled_state_shares": {"O": 0.96, "Si": 0.03, "Hf": 0.0, "Be": 0.0, "Y": 0.01}, "lowest_empty_state_shares": {"O": 0.42, "Si": 0.0, "Hf": 0.57, "Be": 0.0, "Y": 0.01}, "threshold_shift_V": 0.265, "largest_force_left_eV_per_angstrom": 0.11, "dopants": {"Be": {"effective_coordination_number": 3.2, "oxygen_bond_angstrom": 1.591, "share_of_its_oxygens_on_Si": 0.15, "share_of_its_oxygens_on_Hf": 0.92}, "Y": {"effective_coordination_number": 4.7, "oxygen_bond_angstrom": 2.224, "share_of_its_oxygens_on_Si": 0.31, "share_of_its_oxygens_on_Hf": 0.69}}, "Si_O_Si_bridges": 44, "oxygens_on_one_Si": 8, "O_O_bonds": 0}, "structure_from_the_learned_potentials": {"cell_angstrom": [10.5, 10.5, 28.0], "elements": "O O O O Si O O Si Si Si O O Si O O O O Si Si O O O O O Si Si O Si O O O O O Si Si Si O Si Si Si Si O O O O O O Si O O O O O O O O O O Si Si Si O O Si O O Si O O O Si O O O O O Hf O O Hf O O O O Hf O O O O O O O Hf O Hf O Hf O O Hf O O Hf Hf Hf Hf O Hf Hf O O Hf O O Hf O O O O O O Hf Hf O Hf O O O O O Hf Hf Hf O O Hf O Hf O O Hf O O O O Be Y O Y O Be O O Y Be Y O O Be O O O", "tags": "101101000001100010010001011001010111111110001101100101011110111010010001211112222122122111112211122211121112211212122121211121121212222212211222111111111111111111", "positions_angstrom": [[2.492, 6.566, 10.252], [8.428, 9.501, 7.235], [1.257, 2.604, 9.407], [4.972, 5.597, 14.94], [6.46, 1.243, 5.758], [0.398, 6.044, 12.912], [7.334, 5.438, 5.475], [0.918, 10.482, 6.272], [5.293, 10.36, 8.003], [8.407, 6.592, 5.934], [3.147, 2.494, 5.841], [0.668, 3.654, 11.972], [7.239, 7.954, 11.04], [2.041, 4.934, 5.812], [6.105, 4.55, 7.725], [6.341, 0.931, 7.351], [5.054, 10.316, 9.588], [0.314, 2.493, 8.085], [7.405, 8.448, 7.93], [1.679, 10.111, 10.022], [0.814, 1.424, 6.995], [8.409, 8.034, 5.103], [5.873, 8.886, 7.542], [4.748, 5.346, 9.825], [0.693, 5.272, 6.679], [5.086, 10.181, 11.202], [5.532, 1.17, 11.741], [3.574, 0.929, 5.886], [9.287, 2.164, 8.478], [5.229, 2.757, 9.554], [3.861, 0.274, 7.362], [3.599, 9.91, 11.833], [2.281, 0.068, 5.374], [0.498, 9.496, 9.077], [3.74, 6.007, 13.998], [10.342, 5.085, 11.742], [6.869, 6.36, 11.122], [1.069, 6.574, 9.465], [9.04, 1.276, 9.874], [7.275, 5.076, 12.041], [2.067, 10.428, 11.559], [7.872, 6.982, 7.426], [10.147, 10.115, 5.324], [5.003, 0.852, 5.088], [8.607, 8.205, 11.787], [0.321, 7.983, 9.582], [0.218, 3.897, 7.344], [6.223, 2.311, 10.781], [2.102, 1.568, 11.714], [9.927, 5.966, 5.908], [1.153, 6.205, 7.907], [6.022, 8.929, 11.629], [7.592, 0.254, 5.098], [4.031, 5.921, 12.37], [3.555, 4.084, 7.852], [7.447, 1.492, 10.107], [6.515, 3.67, 11.633], [8.821, 4.638, 11.812], [1.718, 2.923, 10.92], [6.264, 4.364, 6.093], [3.546, 5.498, 10.89], [9.652, 10.326, 9.39], [0.138, 5.493, 10.217], [4.898, 4.13, 8.766], [9.733, 1.588, 11.278], [6.743, 2.852, 5.644], [3.355, 4.049, 6.226], [2.917, 3.99, 10.913], [0.94, 9.397, 7.476], [4.732, 4.597, 5.538], [8.635, 9.6, 5.625], [7.436, 8.43, 9.514], [4.519, 9.511, 21.096], [5.707, 0.01, 15.512], [1.15, 9.817, 12.764], [7.478, 4.815, 16.857], [9.394, 4.166, 16.278], [7.288, 0.765, 22.856], [1.99, 9.509, 20.89], [0.748, 2.511, 22.478], [7.288, 7.767, 22.868], [0.403, 4.113, 14.866], [7.288, 4.26, 22.862], [4.845, 4.265, 22.905], [4.687, 0.488, 17.202], [4.844, 7.759, 22.907], [4.524, 2.513, 21.091], [5.308, 7.93, 15.81], [3.3, 0.728, 19.162], [1.585, 1.533, 14.704], [5.516, 9.355, 18.209], [8.821, 9.942, 17.272], [5.993, 2.512, 22.485], [9.766, 9.511, 21.099], [2.115, 3.154, 15.543], [2.608, 4.79, 14.266], [7.424, 2.671, 18.81], [4.846, 0.764, 22.907], [7.239, 6.02, 20.907], [5.992, 9.511, 22.488], [2.707, 6.354, 17.142], [3.055, 7.871, 19.244], [6.876, 6.396, 15.304], [0.743, 6.012, 22.481], [2.164, 2.442, 18.654], [1.866, 9.64, 18.769], [8.378, 0.732, 19.32], [3.405, 7.762, 21.376], [5.988, 6.012, 22.488], [5.245, 6.25, 18.369], [0.679, 0.806, 18.526], [8.652, 7.763, 21.389], [5.949, 4.039, 18.989], [7.238, 9.513, 20.903], [7.263, 5.85, 18.655], [4.522, 6.014, 21.088], [10.1, 4.265, 22.909], [8.676, 2.874, 14.898], [2.041, 7.765, 22.854], [0.612, 8.127, 18.376], [9.768, 6.015, 21.095], [1.556, 6.294, 18.673], [7.478, 9.348, 18.687], [6.307, 1.502, 17.614], [3.408, 4.263, 21.373], [3.022, 9.526, 16.99], [8.532, 4.33, 19.298], [1.995, 2.514, 20.89], [1.058, 3.38, 17.279], [2.041, 4.259, 22.847], [4.209, 7.66, 17.398], [3.41, 0.762, 21.373], [8.656, 4.264, 21.388], [10.101, 0.763, 22.908], [9.771, 2.515, 21.095], [0.746, 9.509, 22.48], [8.398, 7.689, 19.345], [8.658, 0.763, 21.385], [2.041, 0.76, 22.844], [3.384, 2.164, 16.973], [9.611, 7.596, 16.869], [1.992, 6.018, 20.894], [10.099, 7.76, 22.912], [7.243, 2.518, 20.901], [7.525, 7.431, 17.224], [4.668, 4.81, 18.766], [9.391, 8.655, 13.62], [3.175, 4.295, 19.157], [10.173, 1.918, 13.366], [7.433, 8.344, 14.654], [9.551, 0.857, 18.121], [9.096, 6.207, 15.478], [8.968, 2.264, 17.425], [2.104, 9.273, 14.712], [6.154, 9.029, 15.18], [7.856, 1.03, 15.7], [3.002, 7.42, 14.306], [7.174, 5.529, 13.566], [1.086, 5.198, 13.99], [10.344, 5.817, 17.702], [0.267, 8.492, 15.476], [9.072, 0.236, 14.15]]}, "structure_after_r2SCAN": {"cell_angstrom": [10.5, 10.5, 28.0], "elements": "O O O O Si O O Si Si Si O O Si O O O O Si Si O O O O O Si Si O Si O O O O O Si Si Si O Si Si Si Si O O O O O O Si O O O O O O O O O O Si Si Si O O Si O O Si O O O Si O O O O O Hf O O Hf O O O O Hf O O O O O O O Hf O Hf O Hf O O Hf O O Hf Hf Hf Hf O Hf Hf O O Hf O O Hf O O O O O O Hf Hf O Hf O O O O O Hf Hf Hf O O Hf O Hf O O Hf O O O O Be Y O Y O Be O O Y Be Y O O Be O O O", "tags": "101101000001100010010001011001010111111110001101100101011110111010010001211112222122122111112211122211121112211212122121211121121212222212211222111111111111111111", "positions_angstrom": [[2.428, 6.47, 10.296], [8.428, 9.501, 7.235], [1.291, 2.608, 9.378], [4.798, 5.57, 15.171], [6.46, 1.243, 5.758], [0.498, 6.023, 12.835], [7.334, 5.438, 5.475], [0.918, 10.482, 6.272], [5.293, 10.36, 8.003], [8.407, 6.592, 5.934], [3.147, 2.494, 5.841], [0.645, 3.659, 11.859], [7.241, 7.866, 10.985], [2.041, 4.934, 5.812], [6.105, 4.55, 7.725], [6.341, 0.931, 7.351], [5.04, 10.272, 9.585], [0.314, 2.493, 8.085], [7.405, 8.448, 7.93], [1.771, 10.116, 9.925], [0.814, 1.424, 6.995], [8.409, 8.034, 5.103], [5.873, 8.886, 7.542], [4.726, 5.326, 9.845], [0.693, 5.272, 6.679], [5.118, 10.126, 11.188], [5.553, 1.126, 11.698], [3.574, 0.929, 5.886], [9.287, 2.164, 8.478], [5.207, 2.721, 9.504], [3.861, 0.274, 7.362], [3.626, 9.876, 11.836], [2.281, 0.068, 5.374], [0.536, 9.492, 9.061], [3.701, 5.916, 14.015], [10.326, 5.103, 11.701], [6.857, 6.275, 10.977], [1.031, 6.555, 9.462], [9.019, 1.246, 9.826], [7.233, 5.02, 11.946], [2.109, 10.402, 11.469], [7.872, 6.982, 7.426], [10.147, 10.115, 5.324], [5.003, 0.852, 5.088], [8.625, 7.962, 11.728], [0.361, 7.996, 9.605], [0.218, 3.897, 7.344], [6.228, 2.23, 10.683], [2.092, 1.531, 11.671], [9.927, 5.966, 5.908], [1.153, 6.205, 7.907], [6.057, 8.869, 11.626], [7.592, 0.254, 5.098], [4.022, 5.938, 12.4], [3.555, 4.084, 7.852], [7.41, 1.364, 10.0], [6.6, 3.581, 11.495], [8.818, 4.682, 11.97], [1.738, 2.9, 10.891], [6.264, 4.364, 6.093], [3.531, 5.453, 10.92], [9.694, 10.31, 9.406], [0.008, 5.518, 10.164], [4.898, 4.13, 8.766], [9.663, 1.632, 11.223], [6.743, 2.852, 5.644], [3.355, 4.049, 6.226], [2.974, 3.923, 10.98], [0.94, 9.397, 7.476], [4.732, 4.597, 5.538], [8.635, 9.6, 5.625], [7.454, 8.46, 9.51], [4.517, 9.286, 20.824], [5.765, -0.093, 15.242], [1.157, 9.708, 12.588], [7.451, 4.713, 16.631], [9.378, 4.081, 16.14], [7.286, 0.54, 22.583], [1.988, 9.284, 20.617], [0.746, 2.286, 22.206], [7.285, 7.542, 22.595], [0.372, 3.976, 14.695], [7.285, 4.035, 22.59], [4.842, 4.04, 22.632], [4.738, 0.278, 16.94], [4.842, 7.534, 22.634], [4.521, 2.288, 20.818], [5.463, 7.866, 15.504], [3.309, 0.497, 18.907], [1.54, 1.416, 14.557], [5.595, 9.283, 17.957], [8.866, 9.756, 17.031], [5.99, 2.287, 22.212], [9.764, 9.286, 20.826], [2.106, 3.024, 15.402], [2.593, 4.688, 14.147], [7.409, 2.49, 18.56], [4.843, 0.539, 22.634], [7.236, 5.795, 20.634], [5.989, 9.286, 22.215], [2.522, 5.909, 16.847], [3.013, 7.592, 18.878], [6.926, 6.333, 15.158], [0.74, 5.787, 22.208], [2.151, 2.205, 18.413], [1.934, 9.393, 18.478], [8.366, 0.541, 19.053], [3.402, 7.537, 21.103], [5.985, 5.788, 22.215], [5.182, 6.069, 17.971], [0.69, 0.562, 18.243], [8.649, 7.538, 21.117], [5.954, 3.914, 18.796], [7.235, 9.288, 20.63], [7.209, 5.693, 18.423], [4.519, 5.789, 20.815], [10.098, 4.04, 22.637], [8.558, 2.874, 14.726], [2.039, 7.54, 22.581], [0.599, 7.963, 18.049], [9.765, 5.79, 20.822], [1.482, 6.097, 18.424], [7.5, 9.141, 18.432], [6.239, 1.486, 17.301], [3.405, 4.038, 21.1], [3.066, 9.297, 16.688], [8.53, 4.138, 19.016], [1.992, 2.289, 20.617], [1.027, 3.216, 17.115], [2.039, 4.034, 22.574], [4.05, 7.219, 16.735], [3.407, 0.537, 21.101], [8.653, 4.039, 21.115], [10.098, 0.538, 22.635], [9.768, 2.29, 20.823], [0.744, 9.284, 22.207], [8.41, 7.472, 19.115], [8.656, 0.538, 21.112], [2.038, 0.535, 22.571], [3.338, 1.954, 16.732], [9.592, 7.517, 16.572], [1.989, 5.793, 20.622], [10.096, 7.535, 22.639], [7.241, 2.293, 20.628], [7.526, 7.312, 17.036], [4.655, 4.64, 18.489], [9.498, 8.783, 13.378], [3.205, 4.052, 18.916], [10.09, 2.056, 13.277], [7.662, 8.303, 14.573], [9.563, 0.634, 17.85], [9.066, 6.06, 15.238], [8.966, 2.079, 17.188], [2.097, 9.307, 14.557], [6.312, 8.965, 14.947], [7.818, 0.989, 15.485], [3.056, 7.335, 14.514], [6.814, 5.434, 13.425], [1.082, 5.092, 13.886], [10.242, 5.691, 17.458], [0.292, 8.426, 15.212], [9.066, 0.293, 13.932]]}, "run_times": ["melt and quench of 2 cells with the learned potential PET-MAD, 64 runs (162 atoms): 2,547 to 5,842 s each on 4 vCPUs (AMD EPYC, Intel Xeon).", "r²SCAN relaxation, 128 runs (162 atoms): 96 to 943 s each on 16 vCPUs (AMD EPYC, Intel Xeon).", "HSE06 single point, 4 runs (162 atoms): 410 to 901 s each on 16 vCPUs (AMD EPYC, Intel Xeon)."]}